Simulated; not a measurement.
{"formula": "TlAuPaTe4", "space_group": "P2_1/m", "property": "band gap", "method": {"name": "HSE06, without phonons or spin–orbit coupling, but for the values that name the coupling", "program": "dft", "known_error": "In our tests HSE06 closed several narrow gaps, of up to 0.3 eV, and an optical one of 0.75 eV. A zero can also be false where the real crystal has a lower symmetry."}, "notes": ["The calculation keeps the crystal's symmetry, so it could miss a gap that needs orbitals or charges to order, or atoms to pair.", "The remaining notes are on the crystal's structure and ground state.", "Few compounds of Pa have been made, so a missing competing phase is likelier than usual.", "DFT can miss strong correlation in the 5f bands of protactinium, so the real states at the Fermi level may be quite different."], "values": {"band_gap_eV": 0.0, "band_gap_with_spin_orbit_eV": 0.0}, "structure": {"cell": {"a": 7.567, "b": 6.232, "c": 9.784, "beta": 111.84}, "sites": [["Tl", "2e", 0.2161, 0.25, 0.0576], ["Au", "2e", 0.7237, 0.25, 0.6881], ["Pa", "2e", 0.2781, 0.25, 0.5646], ["Te", "2e", 0.5578, 0.25, 0.8821], ["Te", "2e", 0.5572, 0.25, 0.3912], ["Te", "4f", 0.0369, 0.508, 0.7087]], "relaxed_in": "r²SCAN+rVV10", "starting_structure": "a calculated one from the Alexandria database"}, "ground_state": {"method": "r²SCAN+rVV10", "program": "dft", "energy_above_hull_meV_per_atom": 32, "band_gap_eV": 0.0, "band_gap_with_spin_orbit_eV": 0.0, "magnetic_order": "none"}, "notes_on_the_results": {"notes": ["When HSE06 is made self-consistent with spin–orbit coupling, there is still no gap.", "The remaining notes are on the crystal's structure and ground state.", "Spin–orbit coupling takes the ground state's density of states at the Fermi level from 0.23 to 0.39 per eV per atom."]}, "run_times": {"this_property": ["HSE06 single point with band energies (14 atoms, 36 k-points, bands at 9 k-points): 2.1 min on 32 vCPUs (AMD EPYC).", "HSE06 single point (14 atoms, 36 k-points): 87 s on 32 vCPUs (AMD EPYC).", "r²SCAN+SOC single point with band energies (14 atoms, 72 k-points, with a search for the band edges over many further k-points): 35 s on 16 vCPUs (Intel Xeon).", "HSE06+SOC single point with band energies (14 atoms, 36 k-points, bands at 2 k-points): 85 min on 16 vCPUs (AMD EPYC).", "r²SCAN single point (14 atoms, 24 k-points): 9 s on 4 vCPUs (AMD EPYC).", "r²SCAN single point (14 atoms, 216 k-points): 31 s on 16 vCPUs (Intel Xeon).", "r²SCAN single point with band energies (14 atoms, 120 k-points, bands at 180 k-points): 31 s on 16 vCPUs (Intel Xeon).", "Together these used 25 vCPU-hours."]}}